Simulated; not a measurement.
{"material": "amorphous Mg₀.₆Lu₀.₄O₁.₀₃N₀.₁₁ on Ge", "family": "amorphous insulators on silicon, germanium and other cubic channels", "design": {"channel": "Ge", "host": "Mg", "guest": "Lu", "share": 0.4, "nitrogen": 0.1}, "what": "band alignment of amorphous Mg₀.₆Lu₀.₄O₁.₀₃N₀.₁₁ and Ge(001), as the mean of 10 stacks", "method": "A stack is periodic, with two abrupt interfaces on Ge(001), and has no native oxide, interlayer, hydrogen or fixed charge. The insulator has just enough extra anions to take the electrons of the faces' cut bonds. The insulator was melted and quenched between the faces by the learned potential PET-MAD, with every mass set to 25 u, under restraints that keep the channel whole, its back bonds free of anions, the anions apart and the film unpolarised. Then r²SCAN relaxed it for up to about eight steps at one k-point, with the channel's inner planes held, and lined up the two sides by the potentials at their atoms. The insulator's edges are medians over 6 cells of the glass alone, which PET-MAD quenched and r²SCAN relaxed. They are from PBE0 with 1/ε∞ of exact exchange, in one snapshot of PET-MAD's zero-point and 300 K vibrations. The channel's edges are HSE06's at r²SCAN's lattice, with the valence edge raised as spin–orbit coupling raises r²SCAN's. The code is our DFT code, but for the channel's lattice and spin–orbit shift and the glass's ε∞, which are VASP's. The optical permittivity is from r²SCAN in VASP.", "check_against_measurements": {"summary": "This method failed its check, against internal photoemission from one group on 12 channels and photoemission from seven groups on silicon. Between channels, a change in the insulator's conduction edge over the channel's valence edge was 0.68 eV off (root mean square), where 0.5 was allowed and predicting no change gives 0.70. A change of insulator was 0.69 eV off for electrons, against 0.64, and 0.87 for holes, against 0.92. Without silica, both were about twice as far off as predicting no change. Against internal photoemission, the conduction edges of insulators other than silica lay 0.5 eV too low on silicon, on average, and 0.5 eV too high on germanium. Barriers for holes were 0.7 eV too high on average, and Al₂O₃'s and HfO₂'s on silicon 0.9 to 2.3 eV too high. Nine of the alloy channels weren't compared, SiGe among them. The channel's gap, which the barrier for electrons subtracts, is unchecked, as are the density, the permittivity and the bonds.", "properties": {}}, "caveats": ["The potential feels no long-range field, and it sets where the ions near the interface end up, and so the interface's dipole. Melting eight pairs again in r²SCAN moved their mean barriers by up to 0.7 eV, and the standard errors leave that out.", "A stack has a gap if r²SCAN gives it over 0.3 eV at its one k-point. The others are averaged in, and the mean is unsound if they are the majority.", "By our own rule, a cell is partly crystallised if its cations' strongest Bragg peak is over half a perfect crystal's. Glassy ones have 0.15 to 0.4 of it, and some lie between.", "The hybrid's gaps of these glasses can miss those of real films by about 2 eV either way. Silica's is 9.9 eV against a measured 8.9 (Afanas'ev and Stesmans, 2000)."], "percent_of_stacks_with_a_gap": 50.0, "channel_gap_ev": 0.618, "values": {"electron_barrier_ev": 2.326, "hole_barrier_ev": 1.612, "insulator_gap_ev": 4.556, "density_g_cm3": 6.29, "optical_permittivity": 3.561}, "standard_errors_of_sampling": {"electron_barrier_ev": 0.1, "hole_barrier_ev": 0.102, "insulator_gap_ev": 0.075, "density_g_cm3": 0.051, "optical_permittivity": 0.02}, "standard_deviation_between_stacks_ev": 0.251, "with_the_glass_edges_from": {"r2scan": {"electron_barrier_ev": 1.788, "hole_barrier_ev": 0.496}, "hse06": {"electron_barrier_ev": 1.938, "hole_barrier_ev": 1.16}, "dielectric_dependent_pbe0_at_rest": {"electron_barrier_ev": 2.357, "hole_barrier_ev": 1.696}}, "partly_crystallised_but_counted_with_the_rest": {"stacks": "0 of 10", "cells_of_the_glass": "0 of 6"}, "definitions": "The barrier for holes is the channel's valence edge less the insulator's, and that for electrons is the insulator's conduction edge less the channel's. By our own rule, the glass's valence edge passes over one filled level for every 20 anions, which in oxides usually puts it 0.2 to 0.7 eV under the highest, and with nitrogen can put it further. Its conduction edge passes over up to as many empty levels that are spread over fewer than ten atoms.", "run_times": ["r²SCAN and HSE06 on the channel's crystal in our DFT code (8 atoms): 44 s on 16 vCPUs (Intel Xeon).", "melt, quench and vibrations of the glass with PET-MAD, 6 runs (118 atoms): 1,874 to 3,359 s each on 4 vCPUs (AMD EPYC, Intel Xeon).", "r²SCAN relaxation of the glass in our DFT code, 6 runs (118 atoms): 185 to 870 s each on 16 vCPUs (AMD EPYC, Intel Xeon).", "levels of the glass in our DFT code, once with HSE06 and twice with dielectric-dependent PBE0, 6 runs (118 atoms): 615 to 1,138 s each on 16 vCPUs (AMD EPYC, Intel Xeon).", "melt and quench of the insulator on the channel with PET-MAD, 10 runs (247 atoms): 731 to 3,007 s each on 16 vCPUs (AMD EPYC, Intel Xeon).", "r²SCAN relaxation of the stack in our DFT code, 10 runs (247 atoms): 397 to 1,429 s each on 16 vCPUs (AMD EPYC, Intel Xeon)."]}